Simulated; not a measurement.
{"formula": "Na2LiUSe4", "space_group": "Fmmm", "property": "refractive index and optical absorption", "method": {"name": "r²SCAN by independent particles, moved to HSE06's gap, without excitons, local fields, phonons or spin–orbit coupling", "program": "dft", "known_error": "We have no test on magnets, and in our tests on 54 other crystals with direct gaps over 1.2 eV, it missed the refractive index measured below the gap by 3% on average."}, "notes": ["In a magnet one shift for all transitions is crude, and those within an ion's own shell, which colour many such crystals, are missing. With uranium, spin–orbit coupling could lower the edge by anything from almost nothing to about 1.2 eV, and no value from this spectrum is corrected for that. If p, d or f levels of uranium form a band edge, spin–orbit coupling mixes them, which can brighten a weak or forbidden transition, though not one that parity forbids, and can shrink the spread between polarisations. r²SCAN misplaces the f levels of uranium, so the transitions from or to them are unreliable.", "Spin–orbit coupling, which is left out, splits a partly filled f shell, and may change the gap and this spectrum markedly.", "The onsets share the error of HSE06's gap. We have no test on such magnets, and in our tests on four magnetic dioxides of actinides HSE06 missed the measured gap by 0.3 eV on average.", "Coordinates of k are in the reciprocal axes of the conventional cell.", "The remaining notes are on the crystal's structure and ground state.", "A partly filled 5f shell has several states in r²SCAN, and a calculation can end in one that is up to 0.1 eV per atom above the lowest, with another gap and another ranking of the magnetic orders.", "The ground state's moments on uranium are the spins alone, without the orbital moments that spin–orbit coupling brings. The real moments on uranium, and their order, may be quite different, or they may vanish.", "r²SCAN puts the filled 5f levels of uranium too high and the empty ones too low, so the real gap may be much wider than r²SCAN's.", "With spin–orbit coupling a gap in r²SCAN is usually too narrow, so it needn't be nearer the real one than the gap without.", "r²SCAN can choose the wrong magnetic order, or give one to a crystal that really has none."], "caution": "Some of these results are doubtful; see the notes after them.", "structure": {"cell": {"a": 8.214, "b": 11.523, "c": 16.35}, "sites": [["Na", "8e", 0.25, 0.25, 0], ["Na", "8i", 0, 0, 0.1204], ["Li", "8f", 0.25, 0.25, 0.25], ["U", "8i", 0, 0, 0.3685], ["Se", "8d", 0.25, 0, 0.25], ["Se", "8g", 0.2747, 0, 0], ["Se", "16m", 0, 0.2306, 0.367]], "relaxed_in": "r²SCAN", "starting_structure": "a calculated one, made by putting other elements into a structure from the Materials Project or the Crystallography Open Database and relaxing it with the learned potential PET-OMat"}, "values": {"refractive_index_at_long_wavelengths": 2.53, "electronic_permittivity": 6.38, "refractive_index_at_589_nm": 2.92, "refractive_index_at_589_nm_by_polarisation": {"along a": 2.81, "along b": 2.92, "along c": 3.04}, "birefringence_at_long_wavelengths": 0.23, "birefringence_at_589_nm": 0.235, "abbe_number": null, "onset_of_direct_absorption_at_1_per_μm_eV": 1.85, "onset_above_band_gap_eV": 0.19, "onset_of_direct_absorption_at_10_per_μm_eV": 2.35, "direct_absorption_at_589_nm_per_μm": 2.9, "efficiency_of_an_ideal_solar_cell_0.5_μm_thick_by_direct_absorption_percent": 23.1}, "ground_state": {"method": "r²SCAN", "program": "dft", "energy_above_hull_meV_per_atom": 28, "magnetic_order": "antiferromagnetic"}, "notes_on_the_results": {"notes": ["Every transition is moved up by 0.82 eV, which makes the least direct gap 1.70 eV, as in HSE06. The band gap in HSE06 is 1.66 eV, and without phonons nothing is absorbed between the two.", "The transition across r²SCAN's least direct gap, at a point near k = (0.8, 0, 0), is weak: its Kane energy 2|p|²/m is 0.01 eV, as a mean over polarisations (0.00 along a, 0.03 along b and 0.00 along c). The first transition at that point whose mean Kane energy is 1 eV or more lies 2.45 eV higher.", "Some polarisation reaches 1 per μm at 1.81 eV, and at 2.01 eV all of them do, a spread of 0.19 eV. By axis, it is first reached at 1.97 eV along a, 1.81 eV along b and 2.01 eV along c.", "Up to 9 eV, the mean ε₂, smoothed by 0.1 eV, has peaks of 5.5 at 2.7 eV, 5.3 at 4.2 eV, 6.1 at 5.5 eV and 6.5 at 7.9 eV.", "Light of 589 nm lies above the direct gap, so the index there is the real part of a complex one, which we haven't tested and which can change fast with the wavelength. The mean index rises by 0.2261 from 656 to 486 nm, for an Abbe number of 8.5, which doesn't count, since the crystal absorbs at or near those wavelengths.", "Sunlight (AM1.5G) offers 23.8 mA/cm² above the band gap of 1.66 eV, of which a film 500 nm thick on a mirror, with no reflection at its front, absorbs 18.6. With only the radiative loss of a perfect absorber with that gap, a film's efficiency would be 23.1%."]}, "run_times": {"this_property": ["HSE06 single point with band energies, 2 runs (16 atoms, 3×3×3 k-mesh, bands at 7 k-points, spin-polarised): 12 to 17 min each on 16 vCPUs (Intel Xeon).", "PBEsol+U single point, 2 runs (16 atoms, 9 k-points, spin-polarised): 33 to 41 s each on 4 vCPUs (Intel Xeon).", "PBEsol+U search for the lowest filling of the orbitals (16 atoms, 9 k-points, spin-polarised, light settings): 98 s on 4 vCPUs (Intel Xeon).", "r²SCAN single point with independent-particle optics, 2 runs (16 atoms, 135 k-points, spin-polarised): 3.5 min (1 k-point for the optics, 48 empty bands) and 17 min (96 empty bands, k·p interpolation between the k-points) on 16 vCPUs (Intel Xeon).", "Together these used 13 vCPU-hours."]}}